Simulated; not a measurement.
{"formula": "K2NaUSe4", "space_group": "P2/m", "property": "altermagnetism and spin splitting", "method": {"name": "r²SCAN+rVV10", "program": "dft", "known_error": "Its classing of a given order agreed with a second analysis for all 137 antiferromagnets in our tests, so it is as sure as the calculated order and structure."}, "notes": ["The values leave out spin–orbit coupling.", "The remaining notes are on the crystal's structure and ground state.", "A partly filled 5f shell has several states in r²SCAN, and a calculation can end in one that is up to 0.1 eV per atom above the lowest, with another gap and another ranking of the magnetic orders.", "The moments on uranium are the spins alone, without the orbital moment, which opposes the spin and is usually as large or larger. The real moments on uranium, and their order, may be quite different, or they may vanish.", "r²SCAN puts the filled 5f levels of uranium too high and the empty ones too low, so the real gap may be much wider than r²SCAN's.", "With spin–orbit coupling a gap in r²SCAN+rVV10 is usually too narrow, so it needn't be nearer the real one than the gap without.", "r²SCAN+rVV10 can choose the wrong magnetic order, or give one to a crystal that really has none."], "values": {"is_altermagnet": false, "largest_spin_moment_within_a_sphere_μB": 1.33}, "structure": {"cell": {"a": 7.282, "b": 4.275, "c": 7.813, "beta": 107.68}, "sites": [["K", "1a", 0, 0, 0], ["K", "1e", 0.5, 0.5, 0], ["Na", "1f", 0, 0.5, 0.5], ["U", "1g", 0.5, 0, 0.5], ["Se", "2m", 0.2664, 0, 0.7056], ["Se", "2n", 0.2826, 0.5, 0.2971]], "relaxed_in": "r²SCAN+rVV10", "starting_structure": "a calculated one from the Alexandria database"}, "ground_state": {"method": "r²SCAN+rVV10", "program": "dft", "energy_above_hull_meV_per_atom": 17, "magnetic_order": "antiferromagnetic"}, "notes_on_the_results": {"notes": ["In the calculated order, spins are opposed in all of the U–U pairs at 4.27 Å. The real crystal's pattern can be another.", "It isn't an altermagnet, since a translation takes one spin's atoms to the other's, which makes the two spins' bands the same at every k-point. None of the orders that were searched is one."]}}